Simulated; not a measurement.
{"formula": "Zr4PN2", "space_group": "Cmcm", "property": "Bader charges", "method": {"name": "r²SCAN, with Bader's analysis of the density", "program": "our DFT code", "known_error": "In our tests on over 100 crystals, our DFT code's and VASP's mean charges of an element differed by 0.01 e in the median, and by about 0.3 e at most, in perchlorates, where our DFT code's match a calculation with all the electrons."}, "notes": ["Sites are numbered by element in the order of the structure's list, and are given only where an element's atoms differ by 0.05 e or more.", "A Bader charge is not an oxidation state: in a salt it's usually smaller, and in an alloy it also counts how the atoms share the space.", "Our own script averages the atoms' charges, and gives any maximum of the density on a bond between two like atoms of a non-metal or metalloid to those atoms.", "Electrons between the atoms, as in an electride, count as an atom's unless the density has a maximum there."], "values": {"mean_charges_e": {"Zr": 1.5, "P": -2.0, "N": -1.96}, "charges_of_unlike_sites_e": {"Zr1": 1.62, "Zr2": 1.34, "Zr3": 1.51}, "mean_basin_volumes_Å3": {"Zr": 14.1, "P": 22.7, "N": 12.8}, "electrons_outside_the_atoms_per_formula_unit": 0.06}, "structure": {"cell": {"a": 3.394, "b": 10.863, "c": 11.417}, "sites": [["Zr", "4a", 0, 0, 0], ["Zr", "4c", 0, 0.4279, 0.25], ["Zr", "8f", 0, 0.2718, 0.6099], ["P", "4c", 0, 0.1085, 0.25], ["N", "8f", 0, 0.3644, 0.0634]], "relaxed_in": "r²SCAN", "starting_structure": "a calculated one from the Alexandria database"}, "ground_state": {"method": "r²SCAN", "program": "our DFT code", "energy_above_hull_meV_per_atom": 97, "magnetic_order": "none"}, "notes_on_the_results": {"notes": ["The density has maxima away from the nuclei, whose 0.06 electrons per formula unit belong to no atom."]}, "run_times": {"this_property": ["Our DFT code, r²SCAN single point with Bader charges (14 atoms, 450 k-points): 22 s on 16 vCPUs (Intel Xeon)."]}}